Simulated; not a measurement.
{"formula": "La2Hf2O7", "space_group": "Fd-3m", "property": "the optical frequencies, with the atoms that move in each", "method": {"name": "lattice dynamics at Γ, starting from the crystal as relaxed in BLYP", "program": "our DFT code", "run_in": "BLYP", "as_run": ["Our DFT code calculated the vibrations at Γ by perturbation theory in BLYP, for the relaxed crystal."], "in_general": "The harmonic frequencies at the zone centre of the primitive cell are calculated in the ground state's own method and magnetic order, for a metal or an insulator. They leave out the longitudinal shift, anharmonicity and the rest of the zone, so they can't show that a crystal is stable. Against 15 or more crystals' measurements, r²SCAN's and HSE06's highest frequency was typically 2 or 3% off, more if soft. Our DFT code gives the force constants, or VASP the forces on displaced atoms, from which our own scripts take them. The scripts impose the crystal's symmetry and the acoustic sum rule, and find the modes."}, "notes": ["Our DFT code calculated the vibrations at Γ by perturbation theory in BLYP, for the relaxed crystal."], "values": {"lowest_optical_vibration_at_Γ_in_cm⁻¹": 33, "highest_vibration_at_Γ_without_the_longitudinal_shift_in_cm⁻¹": 714}, "structure": {"origin_choice": 2, "cell": {"a": 10.942}, "sites": [["La", "16c", 0, 0, 0], ["Hf", "16d", 0.5, 0.5, 0.5], ["O", "8a", 0.125, 0.125, 0.125], ["O", "48f", 0.4206, 0.125, 0.125]], "relaxed_in": "BLYP", "starting_structure": "a calculated one from the Materials Project"}, "notes_on_the_results": {"notes": ["Optical vibrations at Γ in cm⁻¹, each with the element that has the largest share of its kinetic energy: 33 (×3, 99% La), 76 (×3, 51% La), 80 (×2, 82% La), 95 (×3, 97% Hf), 118 (×2, 52% O), 125 (×3, 81% La), 157 (×3, 64% Hf), 191 (90% Hf), 222 (×3, 97% O), 228 (×3, 100% O), 249 (83% La), 260 (×3, 98% O), 265 (×3, 53% O), 278 (×3, 100% O), 290 (×2, 100% O), 298 (×2, 48% O), 335 (×3, 94% O), 345 (86% O), 368 (×3, 100% O), 463 (×3, 95% O), 465 (100% O), 488 (×3, 100% O), 527 (×3, 99% O), 538 (×3, 100% O), 714 (×3, 100% O). In a polar crystal these are the transverse frequencies.", "Each element's frequency in cm⁻¹, if one of its atoms moved in every primitive cell, all in step, with the other atoms held, as a root mean square over sites and directions: La 134, Hf 162 and O 401. The root mean square of all the frequencies at Γ, with the three acoustic ones as zero, is 332 cm⁻¹."]}, "run_times": {"this_calculation": ["Our DFT code, BLYP DFPT Γ-point phonons with their ground state (22 atoms, 3×3×3 k-mesh): 21 s on 16 vCPUs (AMD EPYC)."]}}